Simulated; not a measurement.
{"formula": "Mn2Ru4GaGe", "space_group": "R-3m", "property": "magnetic moments under pressure", "method": {"name": "r²SCAN, from cells of slightly less and more volume with the shape and atoms relaxed, at 0 K", "program": "dft", "known_error": "In our tests of r²SCAN on three strongly magnetic metals, the net moment's fall with pressure was within 12% of the measured one in two of them, but three times too small in YFe₂, and in 29 crystals whose d ln m/d ln V was 1 or more, another meta-GGA found no magnetic order in half, and typically differed by a factor of two in the rest."}, "notes": ["The remaining notes are on the crystal's structure and ground state.", "r²SCAN can give a metal moments that are too large, or that the real one lacks, and can choose the wrong order."], "structure": {"cell": {"a": 4.22, "c": 20.633}, "sites": [["Mn", "6c", 0, 0, 0.2514], ["Ru", "6c", 0, 0, 0.1263], ["Ru", "6c", 0, 0, 0.3761], ["Ga", "3a", 0, 0, 0], ["Ge", "3b", 0, 0, 0.5]], "relaxed_in": "r²SCAN", "starting_structure": "a calculated one, made by putting other elements into a structure from the Materials Project or the Crystallography Open Database and relaxing it with the learned potential PET-OMat"}, "values": {"log_moment_slope_with_log_volume": 1.03, "hydrostatic_bulk_modulus_GPa": 231}, "ground_state": {"method": "r²SCAN", "program": "dft", "energy_above_hull_meV_per_atom": 0, "magnetic_order": "antiferromagnetic"}, "notes_on_the_results": {"notes": ["With 2% less and more volume (steps of 0.02 in ln V), and the shape and atoms relaxed, in the same magnetic order, the pressure changes by +4.85 and −4.38 GPa, which is a bulk modulus of 231 GPa. Each 1% of volume changes a by 0.33% and c by 0.34%.", "The integral of the spin density's size, which is 0.97 μB per atom, changes by −2.04% when squeezed and by +2.07% when stretched, so d ln m/d ln V is 1.03."]}, "run_times": {"this_property": ["r²SCAN relaxation in a fixed cell, 5 runs (8 atoms, 864 k-points, spin-polarised): from 17 s (1 step) to 33 s (3 steps) on 16 vCPUs (AMD EPYC), summing to 1.9 min."]}}